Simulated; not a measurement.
{"formula": "Fe5Zn2Ga", "space_group": "I4/mmm", "property": "Bader charges", "method": {"name": "r²SCAN, with Bader's analysis of the density", "program": "our DFT code", "known_error": "In our tests on over 100 crystals, our DFT code's and VASP's mean charges of an element differed by 0.01 e in the median, and by about 0.3 e at most, in perchlorates, where our DFT code's match a calculation with all the electrons."}, "notes": ["A Bader charge is not an oxidation state: in a salt it's usually smaller, and in an alloy it also counts how the atoms share the space.", "Our own script averages the atoms' charges, and gives any maximum of the density on a bond between two like atoms of a non-metal or metalloid to those atoms.", "Electrons between the atoms, as in an electride, count as an atom's unless the density has a maximum there.", "The remaining notes are on the crystal's structure and ground state.", "r²SCAN puts the magnetic metals Cr, Fe and Co too low in energy beside many of their compounds, so one that has been made can seem unstable, most of all where that element is among its competing phases.", "r²SCAN can give a metal moments that are too large, or that the real one lacks, and can choose the wrong order."], "values": {"mean_charges_e": {"Fe": 0.06, "Zn": -0.1, "Ga": -0.1}, "mean_basin_volumes_Å3": {"Fe": 12.1, "Zn": 12.7, "Ga": 13.2}}, "structure": {"cell": {"a": 3.582, "c": 15.426}, "sites": [["Fe", "2a", 0, 0, 0], ["Fe", "8g", 0, 0.5, 0.1242], ["Zn", "4e", 0, 0, 0.2476], ["Ga", "2b", 0, 0, 0.5]], "relaxed_in": "r²SCAN", "starting_structure": "a calculated one from the Alexandria database"}, "ground_state": {"method": "r²SCAN", "program": "our DFT code", "energy_above_hull_meV_per_atom": 21, "magnetic_order": "ferromagnetic"}, "run_times": {"this_property": ["Our DFT code, r²SCAN single point with Bader charges (8 atoms, 1,125 k-points, spin-polarised): 76 s on 4 vCPUs (AMD EPYC)."]}}